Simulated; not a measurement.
{"film": "amorphous In–Ga–Zn oxide (In:Ga:Zn = 1:4:1)", "defect": "an oxygen vacancy", "method": "Plane-wave PAW DFT in VASP 6.6.1, with the potentials In_d, Ga_d_GW, Zn, O and H, at 450 eV, in a periodic amorphous cell of about 72 metal atoms, made self-consistent at the one k-point (¼, ¼, ¼). Each run begins with a rough one in PBEsol, which in a charged cell gives a BRMIX warning, as it starts from neutral atoms. Every run is a single point at a structure that r²SCAN relaxed in our DFT code, in a cell that a learned potential had quenched. A defect's structure is a minimum from a search about one site. It needn't be the lowest there, nor its charge the stable one. The cell has one defect for about 100 O, and a uniform background cancels any charge. Its O are matched to the perfect film's by the least movement, which also names any vacant site, and a distance from the defect is from the nearest of that site and its H. r²SCAN and LAK are meta-GGAs, and HSE06 is a screened hybrid. A quadrupole coupling, as NMR sees it, is C_Q = eQV_zz/h, where V_zz is the largest principal value in size of the electric field gradient at the nucleus, with the atoms at rest and no spin. η is that tensor's asymmetry, from 0 to 1, and near 1 the sign of C_Q means little. Q is 2.85783 for ²H, −25.58 for ¹⁷O, 772 for ¹¹⁵In, 107 for ⁷¹Ga and 122 for ⁶⁷Zn, in mb (Pyykkö, Mol. Phys. 116, 1328, 2018), the last good to 8%. The cores are frozen, so their polarisation is left out. The atoms described are any H, any hydroxyl's O, the nearest metal to any H on metal and, where electrons are trapped, the nearby metal or pair of metals whose spheres gain most s electrons in r²SCAN. Beside an H, those must also match the metals that hold the electrons in our DFT code. If that leaves no O or no metal, the most changed one is added, which is that within 4 Å whose 1s level the defect moves most, up or down. In, Ga and Zn count as bonded to O within 2.65, 2.35 and 2.5 Å, and to H within 2.45, 2.2 and 2.25, and H to O within 1.3.", "film's_making": "The film is modelled by 8 cubic, periodic and stoichiometric cells of 174 atoms, with no surface and no hydrogen of their own. A learned potential cooled each from a melt, at 10 K/ps from 1,900 to 700 K, at no pressure. r²SCAN relaxed the cells to zero pressure, though a cube keeps a shear stress of about 1 GPa, and aged them: it put a vacancy (neutral, and +2) or a proton at each O, or a hydride beside each metal atom, relaxed, undid that and relaxed again, and kept any form that was over 0.04 eV lower with no O–O or metal–metal bond. A wider search can still find lower ones. A sputtered or ALD film isn't made so, and its structure may differ.", "known_errors": "Against PySCF's r²SCAN with all electrons in 11 small molecules, the gradients at In, Ga and Zn were on average 10 to 12% too small with the usual potentials, and 2 to 4% with semicore ones, which free the next s and p shells. With either they were about 4% too small at O, and 3% too large at H. In four cells of amorphous InGaZnO₄, semicore potentials raised In's by 10%, Ga's by 9% and Zn's by 4%. No value here is corrected for that. In five defects' cells with the usual potentials, a cutoff of 600 eV or four k-points moved an element's in r²SCAN by under 1% on average. No larger cell was tried, and no second code has repeated a film.", "lab_check": "Against seven measured couplings of Zn, Ga and O in crystalline oxides and hydroxides, r²SCAN's median miss was 20%, which misses our bar of 15%, LAK's 20% and HSE06's 18%. r²SCAN's were 20 to 26% too small at three Ga, 43% at the one Zn, and up to 17% too large at three O. With semicore potentials, which we tried afterwards, its median miss was 18%. We found none at In or H, or in a film.", "series": "Quadrupole couplings: oxygen vacancies in amorphous In–Ga–Zn oxide (In:Ga:Zn = 1:4:1)", "cell": {"name": "cell 7, site 161", "atoms_with_no_defect": "In12 Ga48 Zn12 O102", "side_Å": 12.89, "film's_density_g/cm³": 5.53}, "charge": "0", "metals_about_the_vacant_site_in_the_perfect_film": "InGaZn2", "atoms_within_4_Å_of_the_defect_or_described_below,_by_their_numbers_in_this_cell,_xyz_in_Å": "the vacant site: 0.00 0.00 0.00; Zn 62: 0.73 1.38 0.63; In 10: 1.06 -0.99 -0.90; Zn 71: -1.36 0.97 -0.69; O 102: -2.21 -0.22 0.76; O 152: 0.82 -1.94 1.05; Ga 35: -0.91 -1.54 1.54; O 94: -1.44 0.18 -2.50; O 124: 0.77 1.24 2.54; O 141: -0.26 3.04 -0.02; O 85: 3.03 -0.17 -1.16; O 162: -0.01 -2.66 -1.91; O 119: -1.95 -2.69 0.22; O 101: 2.52 2.17 0.26; O 136: -1.43 -0.50 3.12; O 110: 1.35 2.06 -2.45; O 139: 1.35 -0.89 -3.12; O 93: 3.08 -0.36 1.88; Ga 20: 2.90 1.61 -1.50; Ga 23: -3.34 -1.48 -0.09; O 90: -2.78 2.18 -1.28; In 3: 0.12 0.73 -3.74; Ga 33: -3.03 0.64 2.29; Ga 53: 0.44 3.46 -1.69; Ga 50: 2.96 -2.18 1.41", "nuclei": [{"nucleus": "¹⁷O of atom 102", "is": "the most changed O within 4 Å", "neighbours_(and_how_many_O_each_metal_has)": "Ga at 1.90 Å (4 O), Ga at 1.93 Å (5 O), Ga at 2.01 Å (5 O), Zn at 2.05 Å (4 O)", "from_the_defect_Å": 2.34, "in_the_perfect_film": "Ga at 1.85 Å (5 O), Ga at 1.86 Å (4 O), Zn at 2.05 Å (5 O), Ga at 2.07 Å (6 O)", "moved_from_there_Å": 0.26, "in_the_perfect_film_in_r²SCAN": {"C_Q_MHz": -2.31, "η": 0.72}, "C_Q_MHz": {"r²SCAN": 0.92, "LAK": 0.85, "HSE06": 0.96}, "η": {"r²SCAN": 0.59, "LAK": 0.63, "HSE06": 0.57}}, {"nucleus": "¹¹⁵In of atom 10", "is": "a metal with a share of the trapped electrons", "neighbours": "O at 2.15, 2.18, 2.22 and 2.24 Å; nearest metal Zn at 2.84 Å", "from_the_defect_Å": 1.71, "in_the_perfect_film": "O at 2.12, 2.16, 2.17, 2.20, 2.21 and 2.27 Å; nearest metal Ga at 3.04 Å", "moved_from_there_Å": 0.52, "s_electrons_gained_in_r²SCAN": 0.1, "in_the_perfect_film_in_r²SCAN": {"C_Q_MHz": 117, "η": 0.62}, "C_Q_MHz": {"r²SCAN": 159, "LAK": 154, "HSE06": 160}, "η": {"r²SCAN": 0.47, "LAK": 0.43, "HSE06": 0.49}}, {"nucleus": "⁶⁷Zn of atom 62", "is": "a metal with a share of the trapped electrons", "neighbours": "O at 1.92, 1.99 and 2.04 Å; nearest metal Zn at 2.51 Å", "from_the_defect_Å": 1.68, "in_the_perfect_film": "O at 1.88, 1.96, 1.96 and 1.97 Å; nearest metal Zn at 2.86 Å", "moved_from_there_Å": 0.3, "s_electrons_gained_in_r²SCAN": 0.06, "in_the_perfect_film_in_r²SCAN": {"C_Q_MHz": 14.8, "η": 0.46}, "C_Q_MHz": {"r²SCAN": 14.6, "LAK": 15.3, "HSE06": 15.1}, "η": {"r²SCAN": 0.75, "LAK": 0.74, "HSE06": 0.75}}], "other_atoms_within_4_Å": {"columns": "the atom (and its neighbours), its distance from the defect in Å, C_Q in MHz in the perfect film in r²SCAN, the same here in r²SCAN, LAK and HSE06, and η here in r²SCAN", "rows": ["Zn 71 (4 O, was 5 O) 1.81 -29.1 -17.1 -17.9 -17.9 0.99", "O 152 (InGa3) 2.36 2.48 4.08 3.81 4.22 0.88", "Ga 35 (5 O, was 6 O) 2.36 -9.3 -13.1 -13.4 -13.8 0.60", "O 94 (InGaZn) 2.89 3.92 4.19 3.90 4.31 0.74", "O 124 (Ga2Zn2) 2.93 -1.56 -1.67 -1.53 -1.77 0.06", "O 141 (Ga2Zn2) 3.05 4.45 5.13 4.84 5.29 0.38", "O 85 (InGaZn) 3.25 4.71 4.61 4.33 4.73 0.15", "O 162 (InGa2) 3.27 4.95 5.17 4.73 5.44 0.35", "O 119 (InGa3, was Ga3) 3.33 4.97 3.20 3.01 3.32 0.71", "O 101 (Ga2Zn) 3.34 3.49 -3.65 -3.46 -3.80 0.92", "O 136 (Ga3Zn) 3.47 -3.04 -3.01 -2.90 -3.13 0.51", "O 110 (InGa2) 3.48 5.33 5.35 5.01 5.57 0.30", "O 139 (In2Ga2) 3.51 -2.86 -2.99 -2.91 -3.07 0.34", "O 93 (Ga3) 3.63 6.08 6.19 5.98 6.29 0.55", "Ga 20 (4 O) 3.64 12.1 11.2 11.4 11.5 0.40", "Ga 23 (4 O) 3.65 20.7 24.0 24.0 25.1 0.58", "O 90 (InGaZn) 3.75 5.57 5.55 5.14 5.75 0.25", "In 3 (6 O) 3.82 250 277 275 288 0.54", "Ga 33 (5 O) 3.85 21.5 14.6 14.8 15.1 0.76", "Ga 53 (4 O) 3.88 -4.3 -3.6 -3.7 -3.7 0.80", "Ga 50 (5 O) 3.94 -14.3 15.9 16.2 16.4 0.69"]}, "run_times": ["r²SCAN ground state, with core levels and field gradients, in VASP, 2 runs (173 to 174 atoms): 881 to 1,125 s each on 16 vCPUs (AMD EPYC).", "LAK ground state, with core levels and field gradients, in VASP (173 atoms): 757 s on 16 vCPUs (Intel Xeon).", "HSE06 ground state, with core levels and field gradients, in VASP (173 atoms): 3,965 s on 16 vCPUs (AMD EPYC)."]}